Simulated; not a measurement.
{"formula": "TlGaTe2", "space_group": "I4/mcm", "property": "band gap", "method": {"name": "HSE06, without phonons or spin–orbit coupling, but for the values that name the coupling", "program": "dft", "known_error": "In our tests on 56 compounds of Tl, Pb or Bi, HSE06 without spin–orbit coupling missed the measured gap by 0.5 eV on average, and was usually too wide."}, "notes": ["The change that spin–orbit coupling makes to the gap is from HSE06 made self-consistent with it.", "In our tests on 16 gaps under 4 eV, HSE06 with the coupling was 0.2 eV narrower than measured on average, and it can be 1 eV narrower in an ionic crystal.", "Coordinates of k are in the reciprocal axes of the conventional cell."], "structure": {"cell": {"a": 8.465, "c": 6.837}, "sites": [["Tl", "4a", 0, 0, 0.25], ["Ga", "4b", 0, 0.5, 0.25], ["Te", "8h", 0.1691, 0.6691, 0]], "relaxed_in": "r²SCAN+rVV10", "starting_structure": "a measured one from the Crystallography Open Database"}, "values": {"band_gap_eV": 0.9, "gap_type": "direct", "valence_top_at": "zone-boundary point k = (1, 0, 0)", "conduction_bottom_at": "zone-boundary point k = (1, 0, 0)", "least_direct_gap_eV": 0.9, "band_gap_with_spin_orbit_eV": 0.7, "least_direct_gap_with_spin_orbit_eV": 0.7}, "measured": ["The measured band gap is 0.84 eV, at an unstated temperature, from thermal activation of conduction, taken here to be of the form with space group I4/mcm (quoted by Panich, arXiv:0804.1639, 2008).", "A measured gap includes the effects of vibrations and of spin–orbit coupling, which usually narrow it, and an optical one is lower again by the exciton's binding. Where the gap is indirect, a value that isn't said to be direct or indirect may be the lowest direct gap.", "Measured: band gap 0.84 eV (thermal gap from electrical transport)."], "ground_state": {"method": "r²SCAN+rVV10", "program": "dft", "energy_above_hull_meV_per_atom": 0, "band_gap_eV": 0.67, "band_gap_with_spin_orbit_eV": 0.55, "magnetic_order": "none"}, "notes_on_the_results": {"notes": ["The conduction bands are as low at a point near k = (1, 0, 0.13), to within 0.01 eV.", "The coupling changes the ground state's gap, and its direct gaps on average, by so little that the bands are taken not to be inverted by it."]}, "run_times": {"this_property": ["HSE06 single point with band energies, 2 runs (8 atoms): 34 s (4×4×4 k-mesh, bands at 6 k-points) and 50 s (45 k-points, bands at 7 k-points) on 16 vCPUs (Intel Xeon).", "HSE06+SOC single point with band energies (8 atoms, 45 k-points, bands at 2 k-points): 1.7 min on 32 vCPUs (Intel Xeon).", "Together these used 77 vCPU-minutes."]}}